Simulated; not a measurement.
{"formula": "KHgPdF6", "space_group": "C2", "property": "refractive index and optical absorption", "method": {"name": "r²SCAN by independent particles, moved to HSE06's gap, without excitons, local fields, phonons or spin–orbit coupling", "program": "dft", "known_error": "We have no test on magnets, and in our tests on 54 other crystals with direct gaps over 1.2 eV, it missed the refractive index measured below the gap by 3% on average."}, "notes": ["Spin–orbit coupling, which is left out, may change the gap and this spectrum.", "The onsets share the error of HSE06's gap. In our one test on a magnet of a 4d or 5d metal HSE06's gap was about 2 eV wider than the measured one, and in 44 magnetic insulators of 3d metals it missed by 0.7 eV on average.", "Coordinates of k are in the reciprocal axes of the conventional cell.", "The remaining notes are on the crystal's structure and ground state.", "r²SCAN can choose the wrong magnetic order, or give one to a crystal that really has none."], "caution": "Some of these results are doubtful; see the notes after them.", "structure": {"cell": {"a": 6.085, "b": 9.732, "c": 5.4, "beta": 91.84}, "sites": [["K", "2a", 0, 0, 0], ["Hg", "2b", 0, 0.6773, 0.5], ["Pd", "2b", 0, 0.3311, 0.5], ["F", "4c", 0.1413, 0.4793, 0.6939], ["F", "4c", 0.1521, 0.1887, 0.6965], ["F", "4c", 0.2086, 0.8198, 0.7264]], "relaxed_in": "r²SCAN", "starting_structure": "a calculated one from the Alexandria database"}, "values": {"refractive_index_at_long_wavelengths": 1.59, "electronic_permittivity": 2.52, "refractive_index_at_589_nm": 1.62, "refractive_index_at_589_nm_by_polarisation": {"at 17° from c": 1.55, "at 19° from a": 1.64, "along b": 1.66}, "birefringence_at_long_wavelengths": 0.102, "birefringence_at_589_nm": 0.114, "abbe_number": 27, "onset_of_direct_absorption_at_1_per_μm_eV": 3.1, "onset_above_band_gap_eV": 0.03, "onset_of_direct_absorption_at_10_per_μm_eV": 5.84, "direct_absorption_at_589_nm_per_μm": 0, "efficiency_of_an_ideal_solar_cell_0.5_μm_thick_by_direct_absorption_percent": 1.0}, "ground_state": {"method": "r²SCAN", "program": "dft", "energy_above_hull_meV_per_atom": 68, "magnetic_order": "ferromagnetic", "kind_of_order_is_decided_in_this_method": false}, "notes_on_the_results": {"notes": ["Every transition is moved up by 1.75 eV, which makes the least direct gap 3.08 eV, as in HSE06. That is also its band gap, to within 0.02 eV.", "The transition across r²SCAN's least direct gap, at the zone-boundary point k = (0, 1, 0.5), is forbidden or nearly so: its Kane energy 2|p|²/m is under 0.01 eV. The first transition at that point whose mean Kane energy is 1 eV or more lies 3.06 eV higher.", "The polarisations' onsets lie close together: their spread, from where one reaches 1 per μm to where all do, is 0.06 eV.", "Up to 10 eV, the mean ε₂, smoothed by 0.1 eV, has peaks of 0.40 at 4.8 eV, 2.8 at 6.3 eV, 4.1 at 7.2 eV and 3.5 at 7.7 eV.", "Sunlight (AM1.5G) offers 1.5 mA/cm² above the band gap of 3.07 eV, of which a film 500 nm thick on a mirror, with no reflection at its front, absorbs 0.4. With only the radiative loss of a perfect absorber with that gap, a film's efficiency would be 1.0%. That is as uncertain as the absorption near the edge.", "The shift exceeds the gap that it corrects, so the strength of the absorption near the edge is uncertain. Where that absorption is strong, the index is uncertain too, even at long wavelengths. In a magnet one shift for all transitions is crude, and those within an ion's own shell, which colour many such crystals, are missing. If p, d or f levels of Hg form a band edge, spin–orbit coupling mixes them, which can brighten a weak or forbidden transition, though not one that parity forbids.", "The remaining notes are on the crystal's structure and ground state.", "The magnetic order is undecided, since the lowest states are too close to rank with confidence.", "Without a U, the gap in r²SCAN of a compound with moments on an open d shell can be several times too narrow."]}, "run_times": {"this_property": ["HSE06 single point with band energies (9 atoms, 60 k-points, bands at 5 k-points, spin-polarised): 40 s on 16 vCPUs (Intel Xeon).", "r²SCAN single point with independent-particle optics (9 atoms, 240 k-points, 120-point k-mesh for the optics, 83 bands, k·p interpolation between the k-points, spin-polarised): 40 s on 16 vCPUs (Intel Xeon).", "r²SCAN single point with independent-particle optics (9 atoms, 240 k-points, 1 k-point for the optics, 18 empty bands, spin-polarised): 41 s on 16 vCPUs (Intel Xeon).", "Together these used 32 vCPU-minutes."]}}